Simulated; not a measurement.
{"material": "amorphous Ga₂Si₂O₇ on GaN", "family": "amorphous insulators on GaN and silicon carbide", "design": {"channel": "GaN", "host": "Ga", "guest": "Si", "share": 0.5, "nitrogen": 0}, "what": "one cell of amorphous Ga₂Si₂O₇", "formula": "Ga22O77Si22", "method": "Quenched from the melt with the learned potential PET-MAD, which also gave the vibrations, and relaxed with its cell in r²SCAN (our DFT code). The gap with vibrations is from one snapshot, so its difference from the gap at rest is noisy. A gap is at Γ. It passes over one filled level for every 20 anions, and up to as many empty ones that are spread over fewer than ten atoms. The optical permittivity is from r²SCAN in VASP.", "check_against_measurements": {"summary": "Barriers for holes were compared with 18 photoemission values from three groups, mostly of simple oxides on GaN. A change of insulator within one group's values was 0.63 eV off, against 1.03 eV for predicting no change, but among the metal oxides alone it was hardly better than predicting no change. Barriers for electrons failed the same check (1.6 eV off, no better than no change), and oxynitrides, the interface's own dipole and the other properties are unchecked.", "properties": {"barrier for holes": {"bar": "missed, with an error in a change of 0.63 eV, where 0.5 was allowed and predicting no change gives 1.03", "least_change_taken_as_resolved": "0.65 eV"}}, "failed": {"barrier for electrons": "an error in a change of 1.63 eV, against a bar of 0.50 and 1.60 for predicting no change"}}, "known_limit": "Against 12 measured cases on GaN and SiC, ten of this method's conduction edges were within about 0.8 eV, as often high as low. MgO's was about 3 eV too low, and that of an oxide of Al and Ti 1.5 eV too high. So a change in the barrier for electrons between insulators was no better than predicting none.", "caveats": ["By our own rule, a cell is partly crystallised if its cations' strongest Bragg peak is over half a perfect crystal's. Glassy ones have 0.15 to 0.4 of it, and some lie between.", "The hybrid's gaps of these glasses can miss those of real films by about 2 eV either way. Silica's is 9.9 eV against a measured 8.9 (Afanas'ev and Stesmans, 2000), and MgO's barriers on GaN are 2.3 eV for holes and 0.1 for electrons, against a measured 1.2 and 2.8 (Supardan and colleagues, 2019)."], "quench_ps": 14.1, "partly_crystallised": false, "density_g_cm3": 3.048, "optical_permittivity_zz": 2.442, "gap_ev": {"r2scan": 3.362, "hse06": 4.568, "dielectric_dependent_pbe0": 6.982, "dielectric_dependent_pbe0_with_vibrations": 6.791}, "cations": {"Ga": {"anions_around": 4.182, "median_bond_angstrom": 1.889}, "Si": {"anions_around": 4.045, "median_bond_angstrom": 1.62}}, "largest_force_left_ev_angstrom": 0.023, "structure_from_learned_potential": {"lattice_angstrom": [[12.285, 0.0, 0.0], [0.0, 12.285, 0.0], [0.0, 0.0, 12.285]], "sites_fractional": [["O", 0.0363, 0.2838, 0.3725], ["Ga", 0.2578, 0.6609, 0.7055], ["Si", 0.1298, 0.6883, 0.4899], ["Ga", 0.8849, 0.6744, 0.5217], ["Si", 0.3652, 0.4752, 0.7534], ["O", 0.2019, 0.1234, 0.8342], ["O", 0.3341, 0.4218, 0.1691], ["O", 0.059, 0.1498, 0.1771], ["O", 0.8514, 0.8291, 0.4517], ["Si", 0.2193, 0.912, 0.1323], ["O", 0.629, 0.4532, 0.9619], ["Si", 0.9079, 0.3116, 0.3857], ["O", 0.3784, 0.877, 0.8763], ["O", 0.9008, 0.9486, 0.6514], ["Si", 0.7973, 0.0469, 0.169], ["Ga", 0.4467, 0.2541, 0.6584], ["O", 0.1979, 0.7036, 0.8398], ["Ga", 0.2985, 0.1209, 0.9645], ["O", 0.7488, 0.1164, 0.7215], ["Si", 0.2226, 0.8779, 0.5917], ["O", 0.8778, 0.6077, 0.0275], ["O", 0.2698, 0.8855, 0.2555], ["O", 0.5751, 0.9459, 0.9428], ["O", 0.2406, 0.5436, 0.0244], ["O", 0.509, 0.5473, 0.4681], ["O", 0.4944, 0.3475, 0.3637], ["Si", 0.8572, 0.068, 0.4108], ["O", 0.2054, 0.1156, 0.3358], ["Si", 0.5505, 0.2651, 0.2765], ["O", 0.4533, 0.24, 0.1889], ["O", 0.4177, 0.0712, 0.3521], ["O", 0.6712, 0.4343, 0.4523], ["Si", 0.7718, 0.3052, 0.1821], ["O", 0.1539, 0.6978, 0.3621], ["O", 0.4533, 0.4968, 0.8483], ["O", 0.8196, 0.7637, 0.6269], ["O", 0.0292, 0.5247, 0.8998], ["O", 0.3942, 0.5788, 0.6695], ["Ga", 0.205, 0.1527, 0.187], ["Si", 0.5385, 0.0607, 0.4016], ["O", 0.0907, 0.9393, 0.141], ["O", 0.8282, 0.0145, 0.2938], ["Si", 0.8042, 0.8917, 0.5661], ["Ga", 0.6132, 0.0515, 0.653], ["Si", 0.0259, 0.0482, 0.1008], ["O", 0.2377, 0.6325, 0.5505], ["Ga", 0.6728, 0.591, 0.4555], ["Ga", 0.2273, 0.1247, 0.6751], ["Si", 0.6942, 0.2375, 0.7528], ["O", 0.7813, 0.1759, 0.1667], ["O", 0.2688, 0.0354, 0.0976], ["O", 0.2778, 0.2344, 0.0726], ["O", 0.7832, 0.0129, 0.5015], ["Ga", 0.8503, 0.0207, 0.7806], ["O", 0.7916, 0.3579, 0.0643], ["O", 0.2957, 0.8045, 0.6708], ["Si", 0.3356, 0.5459, 0.1123], ["Ga", 0.5253, 0.8082, 0.4226], ["O", 0.1183, 0.8107, 0.5452], ["O", 0.1624, 0.9802, 0.6568], ["O", 0.5788, 0.9364, 0.3809], ["O", 0.8723, 0.6477, 0.8129], ["Ga", 0.094, 0.1646, 0.4294], ["Ga", 0.2826, 0.7301, 0.3005], ["O", 0.511, 0.3573, 0.5768], ["Ga", 0.0223, 0.0324, 0.6114], ["Ga", 0.7815, 0.7579, 0.3359], ["O", 0.3934, 0.7355, 0.4013], ["O", 0.9019, 0.0163, 0.0961], ["O", 0.5538, 0.0952, 0.5273], ["O", 0.8932, 0.3916, 0.4876], ["O", 0.4463, 0.3441, 0.9987], ["O", 0.7133, 0.2719, 0.8786], ["Si", 0.0936, 0.0449, 0.8638], ["O", 0.6373, 0.7182, 0.3775], ["Si", 0.7405, 0.3839, 0.9466], ["Ga", 0.572, 0.8185, 0.6891], ["O", 0.829, 0.7849, 0.2047], ["O", 0.8564, 0.3534, 0.2706], ["O", 0.3568, 0.3486, 0.7293], ["O", 0.9957, 0.0737, 0.777], ["O", 0.3575, 0.1436, 0.6245], ["Ga", 0.2969, 0.9958, 0.3661], ["O", 0.7876, 0.9728, 0.8999], ["Ga", 0.7755, 0.4181, 0.5678], ["Ga", 0.8103, 0.723, 0.0771], ["O", 0.1082, 0.1626, 0.5836], ["Ga", 0.4055, 0.6454, 0.5305], ["O", 0.1284, 0.9219, 0.8742], ["Ga", 0.1658, 0.5679, 0.9038], ["O", 0.061, 0.0922, 0.9811], ["O", 0.5697, 0.1937, 0.7276], ["O", 0.7545, 0.5684, 0.5994], ["O", 0.7179, 0.7961, 0.9947], ["Si", 0.5381, 0.4152, 0.4669], ["O", 0.0212, 0.6255, 0.525], ["O", 0.2399, 0.5165, 0.7785], ["Si", 0.6977, 0.9246, 0.9848], ["O", 0.6008, 0.1546, 0.3279], ["O", 0.9882, 0.0501, 0.4536], ["O", 0.8415, 0.1978, 0.4112], ["O", 0.4222, 0.0878, 0.8984], ["Si", 0.9045, 0.5612, 0.906], ["O", 0.6258, 0.7132, 0.771], ["O", 0.7013, 0.9847, 0.1051], ["O", 0.2904, 0.9303, 0.4939], ["Ga", 0.7565, 0.6674, 0.7284], ["O", 0.519, 0.958, 0.7401], ["O", 0.8284, 0.4539, 0.881], ["Ga", 0.2422, 0.8301, 0.9027], ["O", 0.647, 0.3315, 0.2173], ["O", 0.6828, 0.9104, 0.6296], ["O", 0.7383, 0.3302, 0.6756], ["Si", 0.4992, 0.4633, 0.9652], ["O", 0.2462, 0.8167, 0.0517], ["Si", 0.382, 0.316, 0.1093], ["Si", 0.4702, 0.9675, 0.8678], ["O", 0.5083, 0.7608, 0.5669], ["O", 0.4569, 0.5498, 0.0547], ["O", 0.3296, 0.6385, 0.2007], ["O", 0.8141, 0.6209, 0.3995]]}, "structure_after_r2scan": {"lattice_angstrom": [[12.349, -0.023, -0.031], [-0.023, 12.28, -0.175], [-0.031, -0.175, 12.158]], "sites_fractional": [["O", 0.0349, 0.2893, 0.3823], ["Ga", 0.2584, 0.66, 0.7045], ["Si", 0.1335, 0.6888, 0.4833], ["Ga", 0.8931, 0.6853, 0.5138], ["Si", 0.3617, 0.4704, 0.7444], ["O", 0.2033, 0.1256, 0.8357], ["O", 0.3452, 0.4258, 0.1708], ["O", 0.0629, 0.1553, 0.1824], ["O", 0.8525, 0.8298, 0.4482], ["Si", 0.2197, 0.9148, 0.1349], ["O", 0.6291, 0.4517, 0.9577], ["Si", 0.907, 0.3162, 0.3944], ["O", 0.3822, 0.8773, 0.88], ["O", 0.901, 0.9486, 0.6504], ["Si", 0.8015, 0.0513, 0.1686], ["Ga", 0.4489, 0.2496, 0.6529], ["O", 0.2013, 0.6999, 0.8425], ["Ga", 0.2973, 0.1212, 0.9684], ["O", 0.7472, 0.1131, 0.7244], ["Si", 0.2234, 0.8796, 0.5922], ["O", 0.8765, 0.6109, 0.0228], ["O", 0.2698, 0.8873, 0.2584], ["O", 0.5774, 0.9529, 0.942], ["O", 0.2426, 0.5277, 0.0189], ["O", 0.506, 0.5413, 0.4667], ["O", 0.4915, 0.3365, 0.3675], ["Si", 0.8578, 0.0718, 0.414], ["O", 0.2052, 0.1182, 0.3435], ["Si", 0.5515, 0.2592, 0.276], ["O", 0.4571, 0.2373, 0.1837], ["O", 0.4159, 0.0745, 0.354], ["O", 0.6696, 0.4301, 0.45], ["Si", 0.7722, 0.3088, 0.1871], ["O", 0.1573, 0.6936, 0.3546], ["O", 0.4544, 0.4828, 0.838], ["O", 0.818, 0.7625, 0.6232], ["O", 0.0288, 0.5267, 0.8952], ["O", 0.3917, 0.5779, 0.6673], ["Ga", 0.2083, 0.1563, 0.1941], ["Si", 0.5373, 0.0597, 0.3998], ["O", 0.0923, 0.9438, 0.1465], ["O", 0.8318, 0.0195, 0.2935], ["Si", 0.803, 0.8926, 0.5645], ["Ga", 0.6118, 0.0503, 0.6528], ["Si", 0.0297, 0.0519, 0.1047], ["O", 0.239, 0.6339, 0.5468], ["Ga", 0.6711, 0.588, 0.4613], ["Ga", 0.2292, 0.1308, 0.6764], ["Si", 0.6938, 0.235, 0.7562], ["O", 0.7857, 0.1801, 0.1659], ["O", 0.2701, 0.0378, 0.1026], ["O", 0.2778, 0.2369, 0.0775], ["O", 0.7834, 0.0134, 0.5012], ["Ga", 0.8511, 0.0209, 0.7816], ["O", 0.7889, 0.3657, 0.0711], ["O", 0.2876, 0.8075, 0.6783], ["Si", 0.3386, 0.5442, 0.1061], ["Ga", 0.5212, 0.8061, 0.4245], ["O", 0.1216, 0.8129, 0.5374], ["O", 0.1622, 0.9852, 0.6521], ["O", 0.5717, 0.9332, 0.3797], ["O", 0.8691, 0.6393, 0.8049], ["Ga", 0.0928, 0.1703, 0.4358], ["Ga", 0.284, 0.732, 0.295], ["O", 0.5182, 0.3561, 0.5813], ["Ga", 0.0222, 0.0368, 0.6143], ["Ga", 0.7743, 0.7516, 0.3366], ["O", 0.394, 0.7288, 0.3967], ["O", 0.9061, 0.0205, 0.0953], ["O", 0.5569, 0.0988, 0.5262], ["O", 0.8892, 0.3975, 0.4981], ["O", 0.4466, 0.3412, 0.9955], ["O", 0.7155, 0.2677, 0.8844], ["Si", 0.0969, 0.0453, 0.8635], ["O", 0.6349, 0.7154, 0.3856], ["Si", 0.7414, 0.3836, 0.9496], ["Ga", 0.5702, 0.82, 0.6898], ["O", 0.8187, 0.7803, 0.2053], ["O", 0.8567, 0.3567, 0.278], ["O", 0.3476, 0.3449, 0.7105], ["O", 0.9965, 0.0745, 0.7796], ["O", 0.3602, 0.1354, 0.6248], ["Ga", 0.2968, 0.9986, 0.3732], ["O", 0.7903, 0.9696, 0.8993], ["Ga", 0.7668, 0.4172, 0.5736], ["Ga", 0.8041, 0.7235, 0.0724], ["O", 0.1086, 0.1691, 0.5904], ["Ga", 0.4041, 0.6414, 0.5266], ["O", 0.1322, 0.9224, 0.868], ["Ga", 0.1667, 0.5643, 0.9014], ["O", 0.0688, 0.0911, 0.9847], ["O", 0.569, 0.1933, 0.7303], ["O", 0.7309, 0.5635, 0.6063], ["O", 0.7132, 0.7969, 0.9915], ["Si", 0.5383, 0.4108, 0.4682], ["O", 0.0243, 0.6283, 0.5179], ["O", 0.2385, 0.5129, 0.7733], ["Si", 0.6982, 0.9261, 0.983], ["O", 0.6014, 0.1477, 0.3227], ["O", 0.9877, 0.0547, 0.4573], ["O", 0.8415, 0.2016, 0.4181], ["O", 0.4205, 0.0898, 0.9015], ["Si", 0.9038, 0.5591, 0.9011], ["O", 0.6277, 0.722, 0.7748], ["O", 0.7056, 0.9866, 0.1054], ["O", 0.2987, 0.9252, 0.4966], ["Ga", 0.7524, 0.6677, 0.7246], ["O", 0.5172, 0.96, 0.7392], ["O", 0.8305, 0.4484, 0.8824], ["Ga", 0.2449, 0.8316, 0.8995], ["O", 0.6475, 0.3297, 0.2233], ["O", 0.6804, 0.9091, 0.6247], ["O", 0.7396, 0.3253, 0.6794], ["Si", 0.4994, 0.4583, 0.9582], ["O", 0.2438, 0.8199, 0.05], ["Si", 0.3857, 0.3163, 0.109], ["Si", 0.4705, 0.9705, 0.8691], ["O", 0.5011, 0.7604, 0.5689], ["O", 0.4573, 0.5501, 0.045], ["O", 0.3298, 0.6455, 0.1875], ["O", 0.8115, 0.6187, 0.4036]]}, "run_times": ["r²SCAN and HSE06 on the channel's crystal in our DFT code (4 atoms): 11 s on 16 vCPUs (Intel Xeon).", "melt, quench and vibrations of the glass with PET-MAD, 6 runs (121 atoms): 2,472 to 2,570 s each on 4 vCPUs (AMD EPYC).", "r²SCAN relaxation of the glass in our DFT code, 6 runs (121 atoms): 271 to 536 s each on 16 vCPUs (AMD EPYC, Intel Xeon).", "levels of the glass in our DFT code, once with HSE06 and twice with dielectric-dependent PBE0, 6 runs (121 atoms): 306 to 722 s each on 16 vCPUs (AMD EPYC).", "melt and quench of the insulator on the channel with PET-MAD, 10 runs (298 atoms): 1,031 to 2,038 s each on 16 vCPUs (AMD EPYC, Intel Xeon).", "r²SCAN relaxation of the stack in our DFT code, 10 runs (388 atoms): 245 to 901 s each on 16 vCPUs (AMD EPYC, Intel Xeon)."]}